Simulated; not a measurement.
{"formula": "RbHoMgCl6", "space_group": "P-31c", "property": "band gap", "method": {"name": "HSE06, without phonons or spin–orbit coupling", "program": "our DFT code"}, "notes": ["Real 4f levels can lie within the gap, and absorb light below it.", "The remaining notes are on the crystal's structure and ground state.", "Ho is calculated as trivalent, with its 4f electrons held in the core, so their moment and levels are left out. Its PAW file is pslibrary's, regenerated with an added f projector that was set by agreement with VASP."], "values": {"band_gap_eV": 6.88, "gap_type": "direct", "valence_top_at": "Γ", "conduction_bottom_at": "Γ", "least_direct_gap_eV": 6.88}, "structure": {"cell": {"a": 6.672, "c": 14.127}, "sites": [["Rb", "2b", 0, 0, 0], ["Ho", "2c", "1/3", "2/3", 0.25], ["Mg", "2d", "2/3", "1/3", 0.25], ["Cl", "12i", 0.0127, 0.3795, 0.6462]], "relaxed_in": "r²SCAN+rVV10", "starting_structure": "a calculated one from the Alexandria database"}, "ground_state": {"method": "r²SCAN+rVV10", "program": "our DFT code", "energy_above_hull_meV_per_atom": 26, "band_gap_eV": 6.0, "magnetic_order_without_4f_moments": "none"}, "notes_on_the_results": {"notes": ["The valence bands are as high at M, to within 0.01 eV."], "on_the_method": {"known_error": "In our tests on 19 halides to which it gave over 6 eV, HSE06 was 2 eV narrower than the measured gap on average."}}, "run_times": {"this_property": ["Our DFT code, HSE06 single point with band energies (18 atoms, 12 k-points, bands at 4 k-points): 75 s on 16 vCPUs (Intel Xeon)."]}}